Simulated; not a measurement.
{"formula": "Ba3BN3", "space_group": "P4/mmm", "property": "elastic stiffness", "method": {"name": "r²SCAN, from the stresses under strains of about 1% with the atoms relaxed, at 0 K", "program": "dft", "known_error": "In our tests of r²SCAN on semiconductors and insulators without moments, the bulk modulus was typically 6% from the measured one (167 crystals), and the shear modulus 4%, mostly too high (57)."}, "notes": ["The constants are the independent ones, in Voigt's notation, with x along a and y in the plane of a and b."], "values": {"bulk_modulus_GPa": null, "shear_modulus_GPa": null, "young_modulus_GPa": null, "poisson_ratio": null, "elastically_stable": false, "elastic_constants_GPa": {"C11": 97.9, "C12": 34.4, "C13": 40.5, "C33": 134, "C44": -3.7, "C66": 36.4}, "density_g_per_cm3": 5.23}, "structure": {"cell": {"a": 4.127, "c": 8.67}, "sites": [["Ba", "1a", 0, 0, 0], ["Ba", "2h", 0.5, 0.5, 0.29], ["B", "1b", 0, 0, 0.5], ["N", "1c", 0.5, 0.5, 0], ["N", "2g", 0, 0, 0.3439]], "relaxed_in": "r²SCAN", "starting_structure": "a calculated one from the Open Quantum Materials Database"}, "ground_state": {"method": "r²SCAN", "program": "dft", "energy_above_hull_meV_per_atom": 8, "magnetic_order": "none"}, "notes_on_the_results": {"notes": ["The crystal is mechanically unstable, and has no moduli: the strain ε₄ lowers its energy.", "The remaining notes are on the crystal's structure and ground state.", "At its size, the gap in r²SCAN is typically 20 to 40% too narrow, by our tests, and can be under half the real one."]}, "run_times": {"this_property": ["r²SCAN relaxation in a fixed cell for the elastic constants, 4 runs (7 atoms, 384 k-points): from 11 s (4 steps) to 17 s (5 steps) on 16 vCPUs (AMD EPYC), summing to 56 s.", "r²SCAN relaxation in a fixed cell for the elastic constants (7 atoms, 384 k-points, 2 steps): 11 s on 4 vCPUs (AMD EPYC).", "r²SCAN single point for the elastic constants (7 atoms, 384 k-points): 8 s on 4 vCPUs (AMD EPYC).", "Together these used 16 vCPU-minutes."]}}